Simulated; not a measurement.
{"formula": "Ti6Mo2Zn", "space_group": "C2/m", "property": "Bader charges", "method": {"name": "r²SCAN, with Bader's analysis of the density", "program": "our DFT code", "known_error": "In our tests on over 100 crystals, our DFT code's and VASP's mean charges of an element differed by 0.01 e in the median, and by about 0.3 e at most, in perchlorates, where our DFT code's match a calculation with all the electrons."}, "notes": ["Sites are numbered by element in the order of the structure's list, and are given only where an element's atoms differ by 0.05 e or more.", "A Bader charge is not an oxidation state: in a salt it's usually smaller, and in an alloy it also counts how the atoms share the space.", "Our own script averages the atoms' charges, and gives any maximum of the density on a bond between two like atoms of a non-metal or metalloid to those atoms.", "Electrons between the atoms, as in an electride, count as an atom's unless the density has a maximum there.", "The remaining notes are on the crystal's structure and ground state.", "r²SCAN can give a metal moments that are too large, or that the real one lacks, and can choose the wrong order."], "values": {"mean_charges_e": {"Ti": 0.74, "Mo": -1.54, "Zn": -1.37}, "charges_of_unlike_sites_e": {"Ti1": 0.9, "Ti2": 0.47, "Ti3": 0.85}, "mean_basin_volumes_Å3": {"Ti": 13.3, "Mo": 23.0, "Zn": 21.3}}, "structure": {"cell": {"a": 9.77, "b": 4.431, "c": 8.342, "beta": 125.5}, "sites": [["Ti", "4i", 0.0149, 0, 0.34], ["Ti", "4i", 0.3262, 0, 0.1148], ["Ti", "4i", 0.3236, 0, 0.7611], ["Mo", "4i", 0.3451, 0, 0.4505], ["Zn", "2a", 0, 0, 0]], "relaxed_in": "r²SCAN", "starting_structure": "a calculated one from the Alexandria database"}, "ground_state": {"method": "r²SCAN", "program": "our DFT code", "energy_above_hull_meV_per_atom": 27, "magnetic_order": "ferromagnetic"}, "run_times": {"this_property": ["Our DFT code, r²SCAN single point with Bader charges (9 atoms, 768 k-points, spin-polarised): 65 s on 16 vCPUs (AMD EPYC)."]}}